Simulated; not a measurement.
{"formula": "AgBi2InSe5", "space_group": "Cmc2_1", "property": "effective masses", "method": {"name": "r²SCAN+rVV10 without spin–orbit coupling or phonons, as the bare bands' conductivity masses, averaged over each edge's carriers at 300 K", "program": "The DFT code and BoltzTraP2 26.3.1", "known_error": "Without spin–orbit coupling, masses in compounds of Tl, Pb, Bi, Po or At can be far off, and in our tests on two lead chalcogenides were about four times the measured ones or more."}, "notes": ["A carrier's mass is the harmonic mean over directions.", "The distance to the next band is the least at one k-point, among the states within 0.1 eV of the edge.", "Spin–orbit coupling on its heavy atoms can change the masses markedly.", "Coordinates of k are in the reciprocal axes of the conventional cell.", "The remaining notes are on the crystal's structure and ground state.", "The ground state's band edges weren't searched for again with spin–orbit coupling, so its gap with that may be too wide. The ground state's two gaps alone don't show whether spin–orbit coupling has inverted the bands.", "r²SCAN+rVV10 puts Cu's and Ag's filled d levels too high, so such a compound's gap is typically 0.6 to 1.1 eV too narrow, and can close.", "With spin–orbit coupling a gap in r²SCAN+rVV10 is usually too narrow, unless the bands are inverted, so it needn't be nearer the real one than the gap without."], "caution": "Some of these results are doubtful; see the notes after them.", "structure": {"cell": {"a": 4.071, "b": 18.286, "c": 13.137}, "sites": [["Ag", "4a", 0, 0.015, 0], ["Bi", "4a", 0, 0.3462, 0.2749], ["Bi", "4a", 0, 0.4066, 0.7305], ["In", "4a", 0, 0.2965, 0.9818], ["Se", "4a", 0, 0.0082, 0.6953], ["Se", "4a", 0, 0.1469, 0.9242], ["Se", "4a", 0, 0.2026, 0.3248], ["Se", "4a", 0, 0.2227, 0.6145], ["Se", "4a", 0, 0.4387, 0.9327]], "relaxed_in": "r²SCAN+rVV10", "starting_structure": "a calculated one from the Alexandria database"}, "values": {"electron_mass_mₑ": 0.41, "electron_masses_by_direction_mₑ": {"along a": 0.18, "along c": 0.75, "along b": 4.0}, "electron_density_of_states_mass_mₑ": 1.1, "effective_density_of_conduction_states_at_300_K_per_cm3": 3e+19, "conduction_bottom_at": "Γ", "distance_to_the_next_conduction_band_eV": 0.02, "hole_mass_mₑ": 0.82, "hole_masses_by_direction_mₑ": {"along a": 0.33, "along b": 2.8, "along c": 4.2}, "hole_density_of_states_mass_mₑ": 1.3, "effective_density_of_valence_states_at_300_K_per_cm3": 3.6e+19, "valence_top_at": "Γ", "distance_to_the_next_valence_band_eV": 0.0}, "ground_state": {"method": "r²SCAN+rVV10", "program": "dft", "energy_above_hull_meV_per_atom": 56, "magnetic_order": "none"}, "notes_on_the_results": {"notes": ["With spin–orbit coupling the conduction bottom is at a point near k = (0, 0.67, 0), so the electrons' masses may differ from these."]}, "run_times": {"this_property": ["r²SCAN+rVV10 single point with band energies, 6 runs (18 atoms, 80 k-points): from 20 s (bands at 28 k-points) to 4.1 min (bands at 320 k-points) on 16 vCPUs, summing to 8.8 min.", "BoltzTraP2, band interpolation and Boltzmann transport (18 atoms, 7 bands, 666 irreducible k-points): 14 s on 4 vCPUs (Intel Xeon).", "Together these used 2.4 vCPU-hours."]}}